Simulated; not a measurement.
{"material": "amorphous SiO₂/largely crystalline HfO₂ with an oxide layer of 50% Pm and 50% Zr, at 3.6×10¹⁴ cations/cm²", "family": "thinner and thicker dipole layers between amorphous silica and largely crystalline hafnia", "design": {"dopant": "Pm", "codopant": "Zr", "share": 50, "cations": 4}, "added_cations_1e14_per_cm2": {"Pm": 1.81, "Zr": 1.81}, "method": "Learned potentials made this structure. NEP89 quenched the two films, and PET-MAD relaxed them, and then, with every mass set to 25 u, melted the middle of the stack at 5000 K, held it at 3200 K for 4.5 ps, cooled it to 1400 K in 9 ps and then to 100 K, and relaxed it. r²SCAN in our DFT code at 500 eV (PAW, Γ point, dipole correction) then relaxed it for up to 12 steps, towards 0.12 eV/Å. Atoms tagged 0 stayed where the potentials put them, and those tagged 2 moved as one body. The undoped stacks' and crystalline oxides' values were calculated beforehand in our DFT code, with the same PAW files. A threshold shift is the vacuum step of a blank, which is the same stack with a layer of HfO₂, less this stack's. The learned potential is poor for open 4f shells, so it melted La in place of Pm, and only the DFT relaxation tells the two apart. There Pm is trivalent, with its 4f electrons held in the core, so their levels are left out of the gap. The blank's layer has as many cations as this one. What HSE06 adds to the blank is taken from a blank with eight. No cell was tested for whether bonds still join the silica to the hafnia.", "check_against_measurements": "At this dose the method failed its check. With La, Al and Y, mean shifts from the blank were 0.165 V off, where predicting no shift gives 0.166, though the three came out in the measured order. From the stack with no layer, which wasn't the check's zero, they were 0.05 V off. The measured values were interpolated or scaled from other doses, and the other elements and quantities are unchecked at this one. No measured shift was compared for Pm. No measured shift was compared for Zr.", "limits": "There is no silicon channel, gate metal or fixed charge, and the layer was put at the interface by hand. The potentials have no explicit long-range electrostatics. PET-MAD's energies favour large dipoles more than r²SCAN's do, so it probably exaggerates differences between layers. The slab's free faces can set its gap. The melt's height is fixed by an assumed volume for each oxide, which the added thickness mostly repeats.", "note": "This is one small glass. Its step scatters from glass to glass by 0.6 to 1.2 V, depending on the layer, so only the mean of many is a prediction. A state's shares are as our DFT code divides it among the atoms, and another division would give other shares.", "caution": "Some of these results are doubtful; see the notes after them.", "zero_of_the_shifts": "The blank only adds HfO₂ to HfO₂, which should shift nothing, yet its vacuum step lies 0.21 ± 0.05 V from that of the stack with no layer, for an unknown cause. So the zero of these shifts is unsure by about that much, and those from the blank were mostly more negative than the measured ones.", "threshold_shift_of_all_cells_V": {"mean": -0.258, "standard_error": 0.069, "cells": 127, "mean_from_the_stack_with_no_layer": -0.045}, "r2SCAN": {"vacuum_step_hafnia_less_silica_eV": -1.492, "slab_gap_eV": 4.196, "highest_filled_state_shares": {"O": 0.94, "Si": 0.0, "Hf": 0.06, "Pm": 0.0, "Zr": 0.0}, "lowest_empty_state_shares": {"O": 0.39, "Si": 0.0, "Hf": 0.57, "Pm": 0.02, "Zr": 0.01}, "threshold_shift_V": 0.104, "largest_force_left_eV_per_angstrom": 0.109, "dopants": {"Pm": {"effective_coordination_number": 6.18, "oxygen_bond_angstrom": 2.449, "share_of_its_oxygens_on_Si": 0.33, "share_of_its_oxygens_on_Hf": 0.87}, "Zr": {"effective_coordination_number": 4.0, "oxygen_bond_angstrom": 2.003, "share_of_its_oxygens_on_Si": 0.5, "share_of_its_oxygens_on_Hf": 0.5}}, "Si_O_Si_bridges": 40, "oxygens_on_one_Si": 16, "O_O_bonds": 0}, "structure_from_the_learned_potentials": {"cell_angstrom": [10.5, 10.5, 28.0], "elements": "O O Si O Si O O O O O Si Si O O O O O O O Si O O Si O O O O O Si O O O O Si O Si O Si O O Si O O O Si O O O Si O Si Si Si Si Si O O O O O O O O O Si Si Si Si O Si O Si O O O Hf O O O O O O O Hf Hf O O O O O Hf Hf O O O O O O Hf Hf O O Hf O Hf O O Hf Hf O Hf Hf O O Hf O Hf O O Hf O O O O O O Hf O Hf O O Hf O O O Hf O Hf Hf O O Hf Hf O O O O Pm Zr O Zr O O O Pm", "tags": "11101100100001111100010011001010101110101001101101000000001100000111111121221212111222211121221111211111122112211222122221212222112211121122211211111111111", "positions_angstrom": [[3.595, 5.379, 11.829], [10.34, 4.064, 9.488], [2.13, 0.54, 9.467], [2.556, 7.418, 8.708], [8.382, 3.56, 14.239], [7.132, 2.737, 14.926], [2.048, 0.667, 7.881], [3.734, 3.728, 5.947], [1.71, 9.521, 9.855], [0.396, 8.59, 7.663], [4.088, 7.032, 8.358], [5.14, 9.681, 6.828], [4.251, 5.845, 7.27], [4.767, 10.328, 11.766], [6.257, 5.764, 11.782], [1.439, 3.851, 12.011], [0.036, 7.414, 9.781], [4.601, 7.773, 11.888], [7.866, 5.01, 7.558], [4.957, 4.532, 6.632], [5.914, 10.472, 8.03], [8.093, 0.018, 9.491], [1.022, 4.642, 8.521], [4.654, 8.32, 7.568], [9.211, 6.453, 17.586], [6.076, 8.79, 9.929], [7.579, 8.41, 7.859], [7.849, 2.363, 8.298], [2.08, 5.134, 11.277], [9.134, 9.117, 5.786], [9.78, 2.722, 14.144], [1.551, 3.405, 7.609], [6.157, 1.647, 10.38], [1.189, 8.236, 9.011], [7.978, 3.993, 12.674], [10.207, 6.97, 11.293], [8.913, 5.95, 11.302], [7.139, 3.821, 8.378], [8.52, 4.894, 15.172], [9.204, 5.132, 5.415], [4.824, 6.288, 11.275], [6.347, 9.361, 5.753], [3.873, 10.435, 6.155], [2.157, 5.021, 9.642], [5.573, 8.985, 11.433], [7.524, 7.031, 5.672], [7.277, 4.258, 9.974], [1.082, 1.477, 10.234], [2.306, 0.413, 6.297], [3.628, 1.028, 9.824], [7.704, 5.474, 6.01], [7.001, 9.549, 8.853], [0.225, 5.644, 5.803], [2.143, 3.384, 6.067], [7.676, 8.526, 6.234], [5.615, 3.677, 7.849], [6.231, 4.824, 5.603], [2.024, 1.841, 5.564], [4.812, 6.425, 9.667], [8.728, 2.036, 10.904], [0.423, 7.21, 5.347], [0.58, 5.734, 7.397], [1.295, 9.807, 5.632], [1.266, 4.502, 5.238], [0.193, 8.676, 6.072], [7.614, 4.954, 11.412], [3.64, 2.093, 13.667], [7.695, 1.573, 9.779], [1.124, 6.341, 11.761], [4.638, 6.452, 17.5], [4.129, 2.266, 12.118], [4.708, 1.252, 10.994], [9.211, 6.856, 20.927], [0.531, 0.673, 19.208], [7.461, 9.608, 22.7], [5.714, 8.319, 22.321], [1.959, 1.29, 17.019], [2.216, 4.336, 20.737], [7.512, 5.547, 19.218], [3.965, 1.926, 22.759], [0.373, 10.193, 15.093], [4.015, 0.073, 19.015], [1.435, 3.733, 15.995], [9.218, 3.077, 22.325], [0.463, 0.492, 21.226], [5.719, 4.327, 20.74], [0.467, 1.926, 22.754], [9.514, 9.744, 17.996], [1.695, 8.714, 17.247], [7.389, 0.49, 19.108], [9.212, 8.32, 22.319], [1.413, 8.384, 15.312], [3.958, 9.61, 22.695], [7.462, 7.168, 22.747], [4.848, 3.103, 17.496], [9.483, 7.939, 15.178], [4.796, 8.062, 17.487], [7.04, 8.214, 19.334], [7.463, 5.737, 21.221], [9.028, 9.83, 16.01], [9.355, 1.325, 16.48], [3.5, 5.851, 16.485], [5.869, 9.651, 18.526], [7.795, 10.017, 14.493], [0.012, 2.835, 10.996], [3.96, 7.17, 22.747], [3.963, 4.365, 22.693], [2.114, 10.298, 18.318], [0.696, 1.776, 15.353], [0.459, 9.611, 22.691], [3.962, 5.739, 21.221], [9.304, 4.671, 18.643], [7.768, 3.127, 18.322], [7.467, 1.924, 22.762], [3.964, 0.492, 21.233], [0.465, 4.366, 22.688], [7.867, 6.572, 16.017], [5.717, 9.578, 20.742], [2.214, 6.858, 20.923], [5.718, 3.074, 22.327], [2.216, 1.606, 20.939], [5.832, 0.283, 16.728], [5.713, 6.852, 20.93], [3.152, 8.835, 14.684], [2.211, 9.582, 20.737], [9.215, 4.331, 20.737], [2.216, 3.078, 22.323], [5.716, 1.603, 20.946], [8.796, 8.093, 18.779], [0.566, 5.445, 19.151], [9.214, 1.606, 20.941], [7.465, 0.489, 21.234], [10.394, 3.031, 18.312], [6.092, 5.74, 17.032], [6.914, 7.274, 14.412], [2.212, 8.322, 22.316], [9.85, 8.194, 12.245], [6.082, 4.221, 18.63], [0.462, 5.741, 21.215], [7.468, 4.364, 22.695], [9.207, 9.581, 20.74], [9.179, 1.354, 18.455], [8.302, 8.396, 13.461], [0.464, 7.17, 22.743], [4.599, 0.999, 14.433], [7.594, 8.501, 16.924], [4.05, 3.437, 14.537], [5.288, 9.191, 14.93], [5.55, 2.102, 15.882], [4.32, 5.618, 18.905], [2.559, 4.956, 14.999], [1.448, 6.481, 14.664], [2.082, 1.774, 13.898], [6.877, 9.008, 12.306], [2.107, 3.662, 18.333]]}, "structure_after_r2SCAN": {"cell_angstrom": [10.5, 10.5, 28.0], "elements": "O O Si O Si O O O O O Si Si O O O O O O O Si O O Si O O O O O Si O O O O Si O Si O Si O O Si O O O Si O O O Si O Si Si Si Si Si O O O O O O O O O Si Si Si Si O Si O Si O O O Hf O O O O O O O Hf Hf O O O O O Hf Hf O O O O O O Hf Hf O O Hf O Hf O O Hf Hf O Hf Hf O O Hf O Hf O O Hf O O O O O O Hf O Hf O O Hf O O O Hf O Hf Hf O O Hf Hf O O O O Pm Zr O Zr O O O Pm", "tags": "11101100100001111100010011001010101110101001101101000000001100000111111121221212111222211121221111211111122112211222122221212222112211121122211211111111111", "positions_angstrom": [[3.465, 5.592, 11.93], [10.385, 4.084, 9.579], [2.016, 0.605, 9.477], [2.556, 7.418, 8.708], [8.895, 3.875, 14.023], [7.692, 3.116, 14.824], [2.048, 0.667, 7.881], [3.734, 3.728, 5.947], [1.7, 9.538, 9.847], [0.396, 8.59, 7.663], [4.088, 7.032, 8.358], [5.14, 9.681, 6.828], [4.251, 5.845, 7.27], [4.565, 10.36, 11.489], [6.149, 5.601, 11.845], [1.674, 3.694, 11.843], [0.11, 7.281, 9.695], [4.745, 7.806, 11.96], [7.866, 5.01, 7.558], [4.957, 4.532, 6.632], [5.914, 10.472, 8.03], [8.154, 0.003, 9.412], [1.022, 4.642, 8.521], [4.654, 8.32, 7.568], [9.912, 6.854, 17.279], [6.24, 8.798, 10.058], [7.579, 8.41, 7.859], [7.849, 2.363, 8.298], [2.019, 5.114, 11.236], [9.134, 9.117, 5.786], [10.259, 2.999, 13.77], [1.551, 3.405, 7.609], [6.152, 1.564, 10.187], [1.189, 8.236, 9.011], [8.381, 4.195, 12.458], [10.127, 6.997, 11.185], [8.625, 6.343, 11.149], [7.139, 3.821, 8.378], [9.12, 5.264, 14.854], [9.204, 5.132, 5.415], [4.809, 6.333, 11.31], [6.347, 9.361, 5.753], [3.873, 10.435, 6.155], [2.18, 5.098, 9.609], [5.56, 9.116, 11.484], [7.524, 7.031, 5.672], [7.272, 4.308, 9.947], [0.875, 1.435, 10.24], [2.306, 0.413, 6.297], [3.444, 1.306, 9.817], [7.704, 5.474, 6.01], [7.001, 9.549, 8.853], [0.225, 5.644, 5.803], [2.143, 3.384, 6.067], [7.676, 8.526, 6.234], [5.615, 3.677, 7.849], [6.231, 4.824, 5.603], [2.024, 1.841, 5.564], [4.797, 6.465, 9.705], [8.67, 2.02, 10.92], [0.423, 7.21, 5.347], [0.58, 5.734, 7.397], [1.295, 9.807, 5.632], [1.266, 4.502, 5.238], [0.193, 8.676, 6.072], [7.605, 5.081, 11.326], [4.162, 2.344, 13.534], [7.729, 1.54, 9.738], [0.822, 6.084, 11.796], [5.318, 6.774, 17.211], [4.505, 2.464, 11.962], [4.69, 1.333, 10.822], [9.968, 7.21, 20.627], [1.25, 1.035, 18.917], [8.218, 9.962, 22.4], [6.471, 8.673, 22.021], [2.673, 1.752, 16.774], [2.972, 4.69, 20.437], [8.255, 5.899, 18.922], [4.722, 2.28, 22.459], [0.969, 10.571, 14.899], [4.776, 0.428, 18.744], [2.053, 4.181, 15.658], [9.974, 3.431, 22.025], [1.22, 0.846, 20.926], [6.476, 4.681, 20.44], [1.224, 2.28, 22.454], [10.229, 10.122, 17.65], [2.444, 9.138, 17.032], [8.138, 0.825, 18.818], [9.969, 8.674, 22.019], [2.102, 8.855, 15.102], [4.715, 9.964, 22.395], [8.219, 7.522, 22.447], [5.436, 3.475, 17.344], [9.876, 8.341, 14.777], [5.489, 8.388, 17.186], [7.833, 8.55, 19.108], [8.22, 6.09, 20.921], [9.588, 10.228, 15.697], [9.951, 1.72, 16.198], [4.165, 6.146, 16.213], [6.635, 9.965, 18.263], [8.326, 10.5, 14.206], [-0.037, 2.852, 11.146], [4.717, 7.524, 22.447], [4.72, 4.719, 22.392], [2.875, 10.733, 18.058], [1.29, 2.209, 15.208], [1.216, 9.965, 22.391], [4.718, 6.093, 20.921], [10.046, 5.04, 18.332], [8.492, 3.483, 18.084], [8.224, 2.278, 22.462], [4.721, 0.846, 20.933], [1.222, 4.72, 22.388], [8.545, 6.975, 15.723], [6.474, 9.932, 20.442], [2.971, 7.212, 20.623], [6.474, 3.428, 22.027], [2.973, 1.96, 20.638], [6.475, 0.662, 16.523], [6.47, 7.206, 20.63], [3.797, 9.277, 14.463], [2.968, 9.936, 20.437], [9.972, 4.685, 20.437], [2.973, 3.432, 22.023], [6.473, 1.957, 20.645], [9.572, 8.488, 18.521], [1.312, 5.819, 18.827], [9.971, 1.96, 20.641], [8.222, 0.843, 20.934], [11.139, 3.409, 17.937], [6.778, 6.071, 16.78], [7.336, 7.667, 14.286], [2.969, 8.676, 22.016], [9.973, 8.401, 11.933], [6.815, 4.574, 18.358], [1.219, 6.095, 20.915], [8.225, 4.718, 22.395], [9.964, 9.935, 20.44], [9.91, 1.727, 18.179], [8.527, 8.846, 13.177], [1.22, 7.524, 22.443], [5.183, 1.293, 14.271], [8.203, 8.929, 16.697], [4.592, 3.713, 14.351], [5.907, 9.586, 14.88], [6.079, 2.466, 15.701], [4.993, 5.983, 18.634], [3.185, 5.397, 14.637], [2.079, 6.949, 14.469], [2.625, 1.986, 13.795], [6.718, 9.458, 12.518], [2.843, 4.182, 17.964]]}, "notes_on_the_results": {"known_limit": "Where our DFT code holds a lanthanide's 4f shell in the core, it uses pslibrary's PAW files with an added f projector. That projector was set by agreement with VASP, so a repeat in VASP isn't wholly independent. "}, "run_times": ["melt and quench of 2 cells with the learned potential PET-MAD, 64 runs (155 atoms): 2,363 to 4,359 s each on 4 vCPUs (AMD EPYC, Intel Xeon).", "r²SCAN relaxation in our DFT code, 127 runs (155 atoms): 109 to 729 s each on 16 vCPUs (AMD EPYC, Intel Xeon).", "HSE06 single point in our DFT code, 4 runs (155 atoms): 402 to 594 s each on 16 vCPUs (AMD EPYC)."]}